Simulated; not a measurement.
{"formula": "CsIOF4", "space_group": "Pnma", "property": "electronic permittivity and Born charges", "method": {"name": "HSE06 perturbation theory, with the ions held, on the structure from r²SCAN", "program": "dft", "known_error": "In our tests of HSE06 on 19 crystals without moments, the electronic permittivity was typically 2% from the measured one, and at worst 35% too low."}, "notes": ["The indices and the reflectance, at normal incidence, hold well below the gap and above the vibrations, and the polarisability is by Clausius and Mossotti's relation. A single permittivity is a mean over directions, and the single index and the reflectance follow from the mean electronic permittivity. The principal indices are listed lowest first, and the birefringence is their spread.", "Tensors have x along a and y in the plane of a and b, and a Born tensor is that of the atom at its site's listed position, with a row for each direction of the field. An element's sites are numbered in the structure's order.", "The structure's stability wasn't tested in HSE06.", "The values leave out spin–orbit coupling.", "The remaining notes are on the crystal's structure and ground state.", "The gap of a halide in r²SCAN is typically 25 to 35% too narrow, by our tests.", "With spin–orbit coupling a gap in r²SCAN is usually too narrow, so it needn't be nearer the real one than the gap without."], "structure": {"cell": {"a": 6.166, "b": 6.057, "c": 15.399}, "sites": [["Cs", "4c", 0.2147, 0.25, 0.102], ["I", "4c", 0.2278, 0.25, 0.8378], ["O", "4c", 0.4877, 0.25, 0.6012], ["F", "8d", 0.098, 0.0162, 0.7613], ["F", "8d", 0.1529, 0.5207, 0.4159]], "relaxed_in": "r²SCAN", "starting_structure": "a measured one from the Crystallography Open Database"}, "values": {"electronic_permittivity": 2.19, "refractive_index": 1.48, "principal_refractive_indices": [1.465, 1.489, 1.49], "birefringence": 0.025, "reflectance_below_the_gap": 0.038, "electronic_polarisability_Å3_per_formula_unit": 9.77, "electronic_permittivity_tensor": [[2.15, 0, 0], [0, 2.22, 0], [0, 0, 2.22]], "born_charges_e": [{"site": "Cs", "mean": 1.34, "tensor": [[1.25, 0, -0.06], [0, 1.4, 0], [0.06, 0, 1.38]]}, {"site": "I", "mean": 3.97, "tensor": [[3.43, 0, 0.83], [0, 4.34, 0], [0.73, 0, 4.12]]}, {"site": "O", "mean": -1.02, "tensor": [[-1.15, 0, -0.22], [0, -0.89, 0], [-0.19, 0, -1.02]]}, {"site": "F1", "mean": -1.09, "tensor": [[-0.92, -0.32, -0.27], [-0.43, -1.23, -0.57], [-0.39, -0.65, -1.12]]}, {"site": "F2", "mean": -1.05, "tensor": [[-0.84, -0.54, 0.36], [-0.43, -1.19, 0.67], [0.2, 0.56, -1.12]]}]}, "ground_state": {"method": "r²SCAN", "program": "dft", "energy_above_hull_meV_per_atom": 0, "magnetic_order": "none"}, "run_times": {"this_property": ["HSE06 single point (28 atoms, 9 k-points): 20 s on 16 vCPUs (Intel Xeon).", "HSE06 DFPT permittivity and Born charges with their ground state (28 atoms, 9 k-points, further k-points of its own for the field's response): 66 s on 32 vCPUs (Intel Xeon).", "Together these used 41 vCPU-minutes."]}}